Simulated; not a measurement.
{"material": "amorphous Al₀.₇Ga₀.₃O₁.₅ on Si", "family": "amorphous insulators on silicon, germanium and other cubic channels", "design": {"channel": "Si", "host": "Al", "guest": "Ga", "share": 0.3, "nitrogen": 0}, "what": "one periodic stack of amorphous Al₀.₇Ga₀.₃O₁.₅ and Si(001), with two interfaces", "formula": "Al38Ga16O97Si88", "method": "A stack is periodic, with two abrupt interfaces on Si(001), and has no native oxide, interlayer, hydrogen or fixed charge. The insulator has just enough extra anions to take the electrons of the faces' cut bonds. The insulator was melted and quenched between the faces by the learned potential PET-MAD, with every mass set to 25 u, under restraints that keep the channel whole, its back bonds free of anions, the anions apart and the film unpolarised. Then r²SCAN relaxed it for up to about eight steps at one k-point, with the channel's inner planes held, and lined up the two sides by the potentials at their atoms. The insulator's edges are medians over 6 cells of the glass alone, which PET-MAD quenched and r²SCAN relaxed. They are from PBE0 with 1/ε∞ of exact exchange, in one snapshot of PET-MAD's zero-point and 300 K vibrations. The channel's edges are HSE06's at r²SCAN's lattice, with the valence edge raised as spin–orbit coupling raises r²SCAN's. The code is our DFT code, but for the channel's lattice and spin–orbit shift and the glass's ε∞, which are VASP's.", "check_against_measurements": {"summary": "This method failed its check, against internal photoemission from one group on 12 channels and photoemission from seven groups on silicon. Between channels, a change in the insulator's conduction edge over the channel's valence edge was 0.68 eV off (root mean square), where 0.5 was allowed and predicting no change gives 0.70. A change of insulator was 0.69 eV off for electrons, against 0.64, and 0.87 for holes, against 0.92. Without silica, both were about twice as far off as predicting no change. Against internal photoemission, the conduction edges of insulators other than silica lay 0.5 eV too low on silicon, on average, and 0.5 eV too high on germanium. Barriers for holes were 0.7 eV too high on average, and Al₂O₃'s and HfO₂'s on silicon 0.9 to 2.3 eV too high. Nine of the alloy channels weren't compared, SiGe among them. The channel's gap, which the barrier for electrons subtracts, is unchecked, as are the density, the permittivity and the bonds.", "properties": {}}, "caveats": ["The potential feels no long-range field, and it sets where the ions near the interface end up, and so the interface's dipole. Melting eight pairs again in r²SCAN moved their mean barriers by up to 0.7 eV, and the standard errors leave that out.", "A stack has a gap if r²SCAN gives it over 0.3 eV at its one k-point. The others are averaged in, and the mean is unsound if they are the majority.", "By our own rule, a cell is partly crystallised if its cations' strongest Bragg peak is over half a perfect crystal's. Glassy ones have 0.15 to 0.4 of it, and some lie between.", "The hybrid's gaps of these glasses can miss those of real films by about 2 eV either way. Silica's is 9.9 eV against a measured 8.9 (Afanas'ev and Stesmans, 2000)."], "why_null": "On silicon, melts by this potential put the conduction edges of Al₂O₃, AlN and ZrO₂ 0.9 to 1.7 eV below those from internal photoemission, so such melts' barriers are left null where the cations are mostly Al or mostly Zr.", "against_photoemission": "This very pair wasn't compared. In the check's Al₂O₃ on Si, the insulator's conduction edge over the channel's valence edge is 1.37 eV below the median of 4 series of measurements (whose values span 0.6 eV), and the barrier for holes is 1.87 eV above the median of 6 series of measurements (whose values span 1.0 eV). This design may miss by another amount.", "this_stack": {"electron_barrier_ev": null, "hole_barrier_ev": null, "r2scan_gap_at_one_k_point_ev": 0.211}, "mean_of_all_stacks": {"electron_barrier_ev": null, "hole_barrier_ev": null, "percent_with_a_gap": 20.0}, "partly_crystallised": false, "strongest_bragg_peak_of_the_cations": 0.193, "mean_atom_of_the_channel_faces": {"bonds_to_insulator_anions": 2.0, "bonds_to_insulator_cations": 0.0, "bonds_along_the_face": 0.0, "share_with_under_four_bonds": 0.0}, "largest_force_left_ev_angstrom": 0.057, "quench_ps": 13.8, "structure_from_learned_potential": {"lattice_angstrom": [[10.88, 0.0, 0.0], [0.0, 10.88, 0.0], [0.0, 0.0, 31.959]], "sites_fractional": [["Si", 0.0249, 0.0187, 0.4296], ["Si", 0.2308, 0.2281, 0.4271], ["Si", 0.0229, 0.5195, 0.4215], ["Si", 0.2315, 0.7291, 0.4259], ["Si", 0.5133, 0.0231, 0.4257], ["Si", 0.7157, 0.2381, 0.4311], ["Si", 0.5322, 0.5286, 0.424], ["Si", 0.7358, 0.7405, 0.4206], ["Si", 0.1272, 0.3706, 0.383], ["Si", 0.3724, 0.1267, 0.3828], ["Si", 0.1275, 0.8779, 0.3844], ["Si", 0.3764, 0.6254, 0.3842], ["Si", 0.6277, 0.3776, 0.3827], ["Si", 0.8747, 0.131, 0.39], ["Si", 0.6235, 0.8836, 0.3823], ["Si", 0.8796, 0.6285, 0.3809], ["Si", 0.9961, 0.2491, 0.3421], ["Si", 0.2516, 0.9991, 0.3405], ["Si", 0.0029, 0.7559, 0.3401], ["Si", 0.2528, 0.4981, 0.3412], ["Si", 0.4986, 0.2529, 0.3408], ["Si", 0.7556, 0.0061, 0.3422], ["Si", 0.5, 0.7523, 0.341], ["Si", 0.7532, 0.5007, 0.3399], ["Si", 0.125, 0.125, 0.2979], ["Si", 0.375, 0.375, 0.2979], ["Si", 0.125, 0.625, 0.2979], ["Si", 0.375, 0.875, 0.2979], ["Si", 0.625, 0.125, 0.2979], ["Si", 0.875, 0.375, 0.2979], ["Si", 0.625, 0.625, 0.2979], ["Si", 0.875, 0.875, 0.2979], ["Si", 0.0, 0.0, 0.2553], ["Si", 0.25, 0.25, 0.2553], ["Si", 0.0, 0.5, 0.2553], ["Si", 0.25, 0.75, 0.2553], ["Si", 0.5, 0.0, 0.2553], ["Si", 0.75, 0.25, 0.2553], ["Si", 0.5, 0.5, 0.2553], ["Si", 0.75, 0.75, 0.2553], ["Si", 0.125, 0.375, 0.2128], ["Si", 0.375, 0.125, 0.2128], ["Si", 0.125, 0.875, 0.2128], ["Si", 0.375, 0.625, 0.2128], ["Si", 0.625, 0.375, 0.2128], ["Si", 0.875, 0.125, 0.2128], ["Si", 0.625, 0.875, 0.2128], ["Si", 0.875, 0.625, 0.2128], ["Si", 0.0, 0.25, 0.1702], ["Si", 0.25, 0.0, 0.1702], ["Si", 0.0, 0.75, 0.1702], ["Si", 0.25, 0.5, 0.1702], ["Si", 0.5, 0.25, 0.1702], ["Si", 0.75, 0.0, 0.1702], ["Si", 0.5, 0.75, 0.1702], ["Si", 0.75, 0.5, 0.1702], ["Si", 0.125, 0.125, 0.1277], ["Si", 0.375, 0.375, 0.1277], ["Si", 0.125, 0.625, 0.1277], ["Si", 0.375, 0.875, 0.1277], ["Si", 0.625, 0.125, 0.1277], ["Si", 0.875, 0.375, 0.1277], ["Si", 0.625, 0.625, 0.1277], ["Si", 0.875, 0.875, 0.1277], ["Si", 0.0034, 0.0012, 0.0838], ["Si", 0.2445, 0.2553, 0.0837], ["Si", 0.0043, 0.5002, 0.0846], ["Si", 0.2491, 0.7477, 0.0858], ["Si", 0.5037, 0.001, 0.0846], ["Si", 0.7516, 0.2482, 0.0827], ["Si", 0.507, 0.4967, 0.0845], ["Si", 0.7496, 0.7491, 0.0841], ["Si", 0.1286, 0.3882, 0.0374], ["Si", 0.3777, 0.1313, 0.0446], ["Si", 0.1242, 0.8664, 0.0421], ["Si", 0.3814, 0.6274, 0.0449], ["Si", 0.6277, 0.3729, 0.0385], ["Si", 0.8899, 0.1352, 0.0391], ["Si", 0.6326, 0.88, 0.04], ["Si", 0.8796, 0.6237, 0.043], ["Si", 0.9854, 0.2907, 0.9916], ["Si", 0.272, 0.9828, 0.007], ["Si", 0.9816, 0.7585, 0.9962], ["Si", 0.2831, 0.4969, 0.997], ["Si", 0.4729, 0.2704, 0.9973], ["Si", 0.7884, 0.9832, 0.0004], ["Si", 0.4762, 0.775, 0.0021], ["Si", 0.7715, 0.4908, 0.9988], ["Ga", 0.8295, 0.8997, 0.68], ["O", 0.8359, 0.3971, 0.8499], ["O", 0.149, 0.4792, 0.7272], ["Al", 0.9934, 0.6711, 0.8203], ["Al", 0.689, 0.515, 0.7826], ["O", 0.2543, 0.521, 0.5162], ["Al", 0.4517, 0.9436, 0.7815], ["Al", 0.1278, 0.6044, 0.53], ["O", 0.6338, 0.6559, 0.574], ["Al", 0.4403, 0.6144, 0.653], ["O", 0.8601, 0.8674, 0.6223], ["Ga", 0.1965, 0.4644, 0.6753], ["O", 0.3955, 0.0551, 0.7447], ["O", 0.0224, 0.0797, 0.6332], ["Al", 0.5907, 0.7514, 0.72], ["Ga", 0.4732, 0.2172, 0.5671], ["O", 0.7811, 0.7829, 0.4677], ["O", 0.7628, 0.1763, 0.813], ["Al", 0.384, 0.8651, 0.5003], ["O", 0.1292, 0.3165, 0.8586], ["O", 0.1295, 0.1237, 0.4424], ["O", 0.6461, 0.1188, 0.8849], ["O", 0.9169, 0.7207, 0.8674], ["Al", 0.2099, 0.0246, 0.8293], ["O", 0.0818, 0.0993, 0.7255], ["Ga", 0.0175, 0.9162, 0.7576], ["O", 0.652, 0.6347, 0.7511], ["O", 0.3925, 0.6671, 0.8696], ["Al", 0.1677, 0.8746, 0.5675], ["Al", 0.7635, 0.771, 0.8625], ["Ga", 0.2893, 0.7399, 0.8338], ["O", 0.5056, 0.2087, 0.9534], ["O", 0.9562, 0.4661, 0.4628], ["O", 0.7113, 0.5795, 0.9635], ["Al", 0.9664, 0.0022, 0.8633], ["Al", 0.0543, 0.7588, 0.9008], ["O", 0.4601, 0.815, 0.7468], ["O", 0.3598, 0.47, 0.6613], ["Ga", 0.4896, 0.3509, 0.6498], ["O", 0.9727, 0.9465, 0.4697], ["O", 0.6262, 0.6429, 0.4354], ["O", 0.0515, 0.2521, 0.9483], ["Ga", 0.3381, 0.6872, 0.923], ["Ga", 0.6761, 0.7162, 0.5105], ["Al", 0.0041, 0.2318, 0.655], ["Al", 0.7346, 0.1769, 0.6832], ["O", 0.29, 0.3996, 0.7979], ["O", 0.7444, 0.8184, 0.7206], ["O", 0.6264, 0.8634, 0.6008], ["O", 0.8098, 0.102, 0.588], ["O", 0.2927, 0.6906, 0.6802], ["O", 0.1554, 0.2942, 0.6597], ["O", 0.4209, 0.2463, 0.6909], ["Ga", 0.3613, 0.4145, 0.4967], ["O", 0.5655, 0.4927, 0.6359], ["O", 0.3886, 0.6921, 0.6061], ["O", 0.2602, 0.5712, 0.9539], ["O", 0.5882, 0.4649, 0.8225], ["Al", 0.9531, 0.1668, 0.7479], ["Al", 0.0815, 0.2205, 0.8965], ["O", 0.3764, 0.3825, 0.9873], ["Al", 0.9047, 0.5471, 0.5056], ["Al", 0.4857, 0.1827, 0.7364], ["Al", 0.1749, 0.9657, 0.9217], ["O", 0.3811, 0.2536, 0.6132], ["O", 0.9226, 0.332, 0.6185], ["O", 0.686, 0.6249, 0.8799], ["Al", 0.1665, 0.2864, 0.8083], ["O", 0.1585, 0.7117, 0.569], ["Al", 0.2931, 0.2029, 0.6574], ["O", 0.7206, 0.0271, 0.6626], ["O", 0.8799, 0.8683, 0.9893], ["O", 0.5128, 0.2833, 0.7783], ["O", 0.1619, 0.8736, 0.6253], ["Ga", 0.6869, 0.5135, 0.5983], ["Al", 0.1113, 0.9743, 0.6666], ["Ga", 0.9198, 0.4198, 0.8003], ["O", 0.0565, 0.5264, 0.8038], ["O", 0.8109, 0.9569, 0.8609], ["O", 0.0233, 0.9212, 0.9062], ["O", 0.8725, 0.3889, 0.9808], ["O", 0.6475, 0.1802, 0.7278], ["O", 0.6178, 0.1256, 0.4376], ["Al", 0.6695, 0.0173, 0.6076], ["O", 0.0183, 0.7036, 0.9512], ["Al", 0.6755, 0.2548, 0.7771], ["Al", 0.6422, 0.6825, 0.9301], ["O", 0.453, 0.9717, 0.4679], ["O", 0.8899, 0.2157, 0.6965], ["Al", 0.5084, 0.7654, 0.5784], ["O", 0.9908, 0.898, 0.696], ["Al", 0.7639, 0.7585, 0.5942], ["O", 0.1313, 0.6186, 0.4342], ["O", 0.74, 0.5495, 0.5087], ["O", 0.0136, 0.285, 0.7806], ["Al", 0.5448, 0.2384, 0.9022], ["Al", 0.7809, 0.2632, 0.5979], ["Al", 0.4437, 0.3677, 0.8205], ["O", 0.9981, 0.6868, 0.5039], ["O", 0.0174, 0.9284, 0.5529], ["O", 0.673, 0.2636, 0.6414], ["O", 0.111, 0.5568, 0.6351], ["O", 0.7659, 0.3834, 0.7643], ["O", 0.8293, 0.5889, 0.7991], ["O", 0.3285, 0.9114, 0.8189], ["O", 0.3024, 0.2886, 0.4661], ["O", 0.2514, 0.0599, 0.6767], ["O", 0.7143, 0.3744, 0.5646], ["Al", 0.6959, 0.4703, 0.8672], ["Al", 0.927, 0.8364, 0.5063], ["O", 0.2748, 0.6644, 0.7792], ["O", 0.4391, 0.2857, 0.8655], ["Ga", 0.744, 0.9961, 0.8047], ["O", 0.6707, 0.3445, 0.8994], ["O", 0.1836, 0.0801, 0.8813], ["O", 0.228, 0.1416, 0.7916], ["O", 0.0018, 0.5011, 0.5493], ["O", 0.4894, 0.3428, 0.5318], ["O", 0.8029, 0.8005, 0.5426], ["Al", 0.2347, 0.0608, 0.7372], ["O", 0.7234, 0.305, 0.4765], ["O", 0.2831, 0.7759, 0.4704], ["O", 0.5514, 0.7121, 0.6713], ["O", 0.4947, 0.7137, 0.9531], ["O", 0.3754, 0.8814, 0.9905], ["Al", 0.1983, 0.5209, 0.7756], ["O", 0.1949, 0.8983, 0.7409], ["O", 0.7479, 0.041, 0.9564], ["O", 0.058, 0.9728, 0.8175], ["O", 0.5146, 0.7788, 0.522], ["O", 0.6841, 0.83, 0.9093], ["O", 0.5651, 0.0922, 0.5766], ["O", 0.7277, 0.8139, 0.8093], ["O", 0.937, 0.1563, 0.8789], ["O", 0.8306, 0.6007, 0.6121], ["O", 0.1278, 0.7236, 0.8491], ["Al", 0.7122, 0.9898, 0.9076], ["Al", 0.7943, 0.7302, 0.7679], ["Ga", 0.7846, 0.2333, 0.8688], ["Ga", 0.9731, 0.503, 0.6058], ["Ga", 0.2982, 0.763, 0.7319], ["O", 0.584, 0.0173, 0.7927], ["O", 0.874, 0.026, 0.7627], ["O", 0.2099, 0.0425, 0.966], ["O", 0.9574, 0.7645, 0.7742], ["Al", 0.6422, 0.4056, 0.5085], ["O", 0.5118, 0.4745, 0.4725], ["Al", 0.9347, 0.9941, 0.5948], ["O", 0.307, 0.9137, 0.5455], ["O", 0.2249, 0.814, 0.9158], ["Ga", 0.216, 0.705, 0.6255]]}, "structure_after_r2scan": {"lattice_angstrom": [[10.88, 0.0, 0.0], [0.0, 10.88, 0.0], [0.0, 0.0, 31.959]], "sites_fractional": [["Si", 0.0205, 0.0154, 0.4297], ["Si", 0.2257, 0.2238, 0.4272], ["Si", 0.0182, 0.5162, 0.4214], ["Si", 0.2249, 0.7256, 0.4263], ["Si", 0.5095, 0.0199, 0.426], ["Si", 0.7109, 0.2342, 0.431], ["Si", 0.5282, 0.5281, 0.4237], ["Si", 0.7319, 0.7381, 0.4195], ["Si", 0.1241, 0.3684, 0.3834], ["Si", 0.3697, 0.1248, 0.3835], ["Si", 0.124, 0.8759, 0.3849], ["Si", 0.3721, 0.6246, 0.3847], ["Si", 0.625, 0.3761, 0.3832], ["Si", 0.8712, 0.1291, 0.3907], ["Si", 0.6202, 0.8823, 0.3823], ["Si", 0.8766, 0.6262, 0.3809], ["Si", 0.994, 0.2466, 0.3421], ["Si", 0.2496, 0.9972, 0.3406], ["Si", 0.0011, 0.7543, 0.34], ["Si", 0.2503, 0.4961, 0.3411], ["Si", 0.4961, 0.2509, 0.3409], ["Si", 0.7537, 0.0048, 0.3421], ["Si", 0.4982, 0.7499, 0.3409], ["Si", 0.7508, 0.4985, 0.3398], ["Si", 0.125, 0.125, 0.2979], ["Si", 0.375, 0.375, 0.2979], ["Si", 0.125, 0.625, 0.2979], ["Si", 0.375, 0.875, 0.2979], ["Si", 0.625, 0.125, 0.2979], ["Si", 0.875, 0.375, 0.2979], ["Si", 0.625, 0.625, 0.2979], ["Si", 0.875, 0.875, 0.2979], ["Si", 0.0, 0.0, 0.2553], ["Si", 0.25, 0.25, 0.2553], ["Si", 0.0, 0.5, 0.2553], ["Si", 0.25, 0.75, 0.2553], ["Si", 0.5, 0.0, 0.2553], ["Si", 0.75, 0.25, 0.2553], ["Si", 0.5, 0.5, 0.2553], ["Si", 0.75, 0.75, 0.2553], ["Si", 0.125, 0.375, 0.2128], ["Si", 0.375, 0.125, 0.2128], ["Si", 0.125, 0.875, 0.2128], ["Si", 0.375, 0.625, 0.2128], ["Si", 0.625, 0.375, 0.2128], ["Si", 0.875, 0.125, 0.2128], ["Si", 0.625, 0.875, 0.2128], ["Si", 0.875, 0.625, 0.2128], ["Si", 0.0, 0.25, 0.1702], ["Si", 0.25, 0.0, 0.1702], ["Si", 0.0, 0.75, 0.1702], ["Si", 0.25, 0.5, 0.1702], ["Si", 0.5, 0.25, 0.1702], ["Si", 0.75, 0.0, 0.1702], ["Si", 0.5, 0.75, 0.1702], ["Si", 0.75, 0.5, 0.1702], ["Si", 0.125, 0.125, 0.1277], ["Si", 0.375, 0.375, 0.1277], ["Si", 0.125, 0.625, 0.1277], ["Si", 0.375, 0.875, 0.1277], ["Si", 0.625, 0.125, 0.1277], ["Si", 0.875, 0.375, 0.1277], ["Si", 0.625, 0.625, 0.1277], ["Si", 0.875, 0.875, 0.1277], ["Si", 0.0029, 0.0003, 0.084], ["Si", 0.2444, 0.2543, 0.0841], ["Si", 0.0041, 0.4993, 0.0849], ["Si", 0.2489, 0.7474, 0.0862], ["Si", 0.5031, 0.9999, 0.0846], ["Si", 0.7515, 0.2475, 0.0832], ["Si", 0.5066, 0.4959, 0.0848], ["Si", 0.7494, 0.7485, 0.0845], ["Si", 0.1268, 0.3847, 0.0377], ["Si", 0.3745, 0.1279, 0.0448], ["Si", 0.1221, 0.8639, 0.0424], ["Si", 0.3787, 0.6244, 0.0455], ["Si", 0.6254, 0.37, 0.039], ["Si", 0.8873, 0.1325, 0.0394], ["Si", 0.6308, 0.877, 0.0399], ["Si", 0.8774, 0.6216, 0.0436], ["Si", 0.9816, 0.2869, 0.9934], ["Si", 0.2687, 0.9794, 0.0074], ["Si", 0.9794, 0.7555, 0.9975], ["Si", 0.2812, 0.4924, 0.9983], ["Si", 0.4704, 0.2668, 0.9989], ["Si", 0.7867, 0.9797, 0.0012], ["Si", 0.4721, 0.772, 0.0032], ["Si", 0.7693, 0.4871, 0.0005], ["Ga", 0.8182, 0.8903, 0.6797], ["O", 0.8263, 0.389, 0.8505], ["O", 0.1428, 0.4706, 0.7275], ["Al", 0.9831, 0.664, 0.8205], ["Al", 0.6808, 0.5075, 0.7838], ["O", 0.2469, 0.5141, 0.5178], ["Al", 0.442, 0.9333, 0.7817], ["Al", 0.1183, 0.5987, 0.5284], ["O", 0.6207, 0.6489, 0.5752], ["Al", 0.4309, 0.6019, 0.6522], ["O", 0.8461, 0.8598, 0.6218], ["Ga", 0.1863, 0.4561, 0.6752], ["O", 0.3861, 0.0441, 0.7446], ["O", 0.0112, 0.0706, 0.6333], ["Al", 0.5813, 0.7408, 0.7205], ["Ga", 0.4621, 0.2128, 0.5661], ["O", 0.7775, 0.7814, 0.467], ["O", 0.7508, 0.1694, 0.8142], ["Al", 0.3779, 0.8591, 0.4996], ["O", 0.118, 0.3079, 0.8588], ["O", 0.1251, 0.1197, 0.4433], ["O", 0.6371, 0.1087, 0.8858], ["O", 0.9077, 0.7117, 0.8679], ["Al", 0.201, 0.0153, 0.8301], ["O", 0.0688, 0.0811, 0.7309], ["Ga", 0.0078, 0.9114, 0.7577], ["O", 0.6422, 0.6269, 0.7526], ["O", 0.3841, 0.6576, 0.8701], ["Al", 0.1602, 0.8656, 0.567], ["Al", 0.7542, 0.7622, 0.8634], ["Ga", 0.2801, 0.731, 0.8349], ["O", 0.5005, 0.2012, 0.955], ["O", 0.9504, 0.4614, 0.4626], ["O", 0.7084, 0.5724, 0.9639], ["Al", 0.9586, 0.9947, 0.864], ["Al", 0.0467, 0.7498, 0.9015], ["O", 0.4505, 0.805, 0.7469], ["O", 0.3505, 0.4589, 0.6622], ["Ga", 0.4787, 0.3394, 0.6495], ["O", 0.9693, 0.9427, 0.4704], ["O", 0.622, 0.6427, 0.4381], ["O", 0.0438, 0.2461, 0.9493], ["Ga", 0.3332, 0.6811, 0.9242], ["Ga", 0.6666, 0.7105, 0.5072], ["Al", 0.993, 0.2241, 0.654], ["Al", 0.7259, 0.1684, 0.6837], ["O", 0.28, 0.3903, 0.7988], ["O", 0.7343, 0.809, 0.7209], ["O", 0.6117, 0.8566, 0.6008], ["O", 0.7989, 0.0933, 0.5884], ["O", 0.2817, 0.6785, 0.6801], ["O", 0.1441, 0.2845, 0.6607], ["O", 0.4112, 0.2348, 0.691], ["Ga", 0.3533, 0.4114, 0.4955], ["O", 0.5532, 0.4803, 0.6343], ["O", 0.3788, 0.6816, 0.6061], ["O", 0.256, 0.5644, 0.9545], ["O", 0.58, 0.4542, 0.8234], ["Al", 0.941, 0.1579, 0.749], ["Al", 0.0727, 0.2138, 0.8978], ["O", 0.3764, 0.3801, 0.9876], ["Al", 0.895, 0.5398, 0.505], ["Al", 0.4767, 0.172, 0.7367], ["Al", 0.1673, 0.9569, 0.9223], ["O", 0.3694, 0.2435, 0.6131], ["O", 0.9116, 0.3237, 0.6181], ["O", 0.6759, 0.617, 0.8809], ["Al", 0.1575, 0.2759, 0.8091], ["O", 0.148, 0.703, 0.5689], ["Al", 0.2821, 0.1935, 0.6577], ["O", 0.7095, 0.0185, 0.6632], ["O", 0.8791, 0.8659, 0.9893], ["O", 0.5013, 0.2745, 0.7785], ["O", 0.1555, 0.8636, 0.6254], ["Ga", 0.6758, 0.5057, 0.5972], ["Al", 0.1002, 0.9626, 0.6657], ["Ga", 0.9112, 0.4109, 0.8015], ["O", 0.0465, 0.519, 0.8039], ["O", 0.8031, 0.9494, 0.8612], ["O", 0.0161, 0.9121, 0.9063], ["O", 0.8699, 0.3858, 0.982], ["O", 0.6387, 0.1739, 0.7284], ["O", 0.6134, 0.1217, 0.4396], ["Al", 0.6593, 0.0085, 0.6079], ["O", 0.0143, 0.698, 0.9523], ["Al", 0.6643, 0.2479, 0.778], ["Al", 0.6372, 0.6762, 0.9319], ["O", 0.4476, 0.967, 0.4681], ["O", 0.8826, 0.2054, 0.6967], ["Al", 0.4949, 0.7586, 0.5771], ["O", 0.9795, 0.8895, 0.6955], ["Al", 0.75, 0.7509, 0.5929], ["O", 0.126, 0.6143, 0.4362], ["O", 0.7307, 0.5446, 0.5098], ["O", 0.0039, 0.2761, 0.7813], ["Al", 0.5363, 0.2289, 0.9037], ["Al", 0.7686, 0.2548, 0.5975], ["Al", 0.4342, 0.3577, 0.8213], ["O", 0.9866, 0.6807, 0.5044], ["O", 0.0107, 0.9218, 0.5539], ["O", 0.6654, 0.2561, 0.6422], ["O", 0.1, 0.5475, 0.6351], ["O", 0.7567, 0.3755, 0.7653], ["O", 0.8207, 0.5823, 0.7997], ["O", 0.3195, 0.9022, 0.8195], ["O", 0.2937, 0.281, 0.4681], ["O", 0.2351, 0.0531, 0.6781], ["O", 0.7029, 0.3661, 0.5644], ["Al", 0.6869, 0.462, 0.8688], ["Al", 0.9133, 0.8291, 0.5037], ["O", 0.2662, 0.6547, 0.7799], ["O", 0.4319, 0.2758, 0.8662], ["Ga", 0.7334, 0.9886, 0.8059], ["O", 0.6621, 0.3349, 0.9002], ["O", 0.1728, 0.0719, 0.8815], ["O", 0.2208, 0.1322, 0.7924], ["O", 0.993, 0.4935, 0.5486], ["O", 0.4803, 0.3391, 0.5317], ["O", 0.7906, 0.7953, 0.5419], ["Al", 0.225, 0.048, 0.7379], ["O", 0.719, 0.3012, 0.4769], ["O", 0.2722, 0.7715, 0.4717], ["O", 0.5415, 0.6949, 0.6728], ["O", 0.4895, 0.7086, 0.9539], ["O", 0.3725, 0.8783, 0.9905], ["Al", 0.1891, 0.5119, 0.7763], ["O", 0.1868, 0.8855, 0.7411], ["O", 0.7472, 0.0364, 0.9566], ["O", 0.0489, 0.965, 0.818], ["O", 0.5075, 0.7707, 0.5209], ["O", 0.6788, 0.8226, 0.9102], ["O", 0.5557, 0.0923, 0.5796], ["O", 0.7173, 0.8058, 0.8104], ["O", 0.9283, 0.1485, 0.8796], ["O", 0.8202, 0.5923, 0.6112], ["O", 0.1181, 0.7148, 0.8491], ["Al", 0.707, 0.9822, 0.9089], ["Al", 0.7841, 0.7236, 0.7687], ["Ga", 0.7752, 0.2248, 0.8701], ["Ga", 0.9628, 0.4957, 0.6045], ["Ga", 0.2888, 0.7511, 0.7318], ["O", 0.5739, 0.0082, 0.7927], ["O", 0.86, 0.0184, 0.7637], ["O", 0.2063, 0.036, 0.9656], ["O", 0.9472, 0.7587, 0.7746], ["Al", 0.6331, 0.4004, 0.5074], ["O", 0.5047, 0.4718, 0.4725], ["Al", 0.9238, 0.9855, 0.5942], ["O", 0.3053, 0.9, 0.5473], ["O", 0.2195, 0.8065, 0.9148], ["Ga", 0.2069, 0.695, 0.6248]]}, "definitions": "The barrier for holes is the channel's valence edge less the insulator's, and that for electrons is the insulator's conduction edge less the channel's. By our own rule, the glass's valence edge passes over one filled level for every 20 anions, which in oxides usually puts it 0.2 to 0.7 eV under the highest, and with nitrogen can put it further. Its conduction edge passes over up to as many empty levels that are spread over fewer than ten atoms.", "run_times": ["r²SCAN and HSE06 on the channel's crystal in our DFT code (8 atoms): 26 s on 16 vCPUs (Intel Xeon).", "melt, quench and vibrations of the glass with PET-MAD, 6 runs (125 atoms): 1,809 to 3,033 s each on 4 vCPUs (AMD EPYC, Intel Xeon).", "r²SCAN relaxation of the glass in our DFT code, 6 runs (125 atoms): 130 to 569 s each on 16 vCPUs (AMD EPYC).", "levels of the glass in our DFT code, once with HSE06 and twice with dielectric-dependent PBE0, 6 runs (125 atoms): 205 to 572 s each on 16 vCPUs (AMD EPYC, Intel Xeon).", "melt and quench of the insulator on the channel with PET-MAD, 10 runs (239 atoms): 629 to 1,143 s each on 16 vCPUs (AMD EPYC, Intel Xeon).", "r²SCAN relaxation of the stack in our DFT code, 10 runs (239 atoms): 97 to 229 s each on 16 vCPUs (Intel Xeon)."]}